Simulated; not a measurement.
{"series": "Splitting the dimer of M(NEtMe)4, in the gas", "what_changes": "the central atom, M", "about": "These values are gathered from the members' own records, and the series may have further members that aren't given here. A pair of members is compared in the methods that have both. The methods disagree on it if two put it in opposite orders, each by more than any stated margin, and it's otherwise too close to tell if one is within that margin. Signs are counted likewise. A percentage is null where the mean size is within the margin. Agreement between methods doesn't show that they're right.", "quantities": [{"quantity": "the reaction's enthalpy at 298 K, in kJ/mol", "methods_and_checks": ["Single points, in Gaussian bases, on PBE0-D3(BJ) structures, with shared vibrational and spin–orbit terms. CCSD(T) is in a triple-zeta basis, with MP2's correction to quadruple zeta. A member may never have been made. The check that follows covers only the members that are marked as within it. On 20 measured enthalpies of splitting dimers (halides of Li, Na, K, Al, Ga, In, Sn and Fe, and Al2Me6), ωB97M-V is off by a mean of 5 kJ/mol (3.1%), and passes the marks that were set beforehand."], "members": [{"member": "Ti(NEtMe)4", "note": "The lowest dimer found is a loose pair, with no bonded bridge.", "ωB97M-V": 35.8, "PBE0-D3(BJ)": 33.5, "r²SCAN-D4": 30.8, "ωB97M(2)": 31.7}, {"member": "Zr(NEtMe)4", "note": "The dimer is bridged by 2 NEtMe.", "ωB97M-V": 73.1, "PBE0-D3(BJ)": 58.1, "r²SCAN-D4": 47.8, "ωB97M(2)": 70.3}, {"member": "Hf(NEtMe)4", "note": "The dimer is bridged by 2 NEtMe.", "ωB97M-V": 65.0, "PBE0-D3(BJ)": 47.6, "r²SCAN-D4": 41.5, "ωB97M(2)": 66.8}, {"member": "V(NEtMe)4", "note": "The lowest dimer found is a loose pair, with no bonded bridge. In ωB97M-V, [V(NEtMe)4]2 is a mixture of spins (⟨S²⟩ is 1.03, against 0.00 for a pure singlet), and its energy isn't corrected for that. In ωB97M-V the triplet of [V(NEtMe)4]2 is only 0 kJ/mol higher, which is too little to be sure of its spin.", "ωB97M-V": 23.1, "PBE0-D3(BJ)": 18.9, "r²SCAN-D4": 17.0, "ωB97M(2)": 20.2}, {"member": "Mo(NEtMe)4", "note": "The lowest dimer found is a loose pair, with no bonded bridge.", "ωB97M-V": 30.4, "PBE0-D3(BJ)": 28.7, "r²SCAN-D4": 24.4, "ωB97M(2)": 27.8}], "agreement": {"margin": 4.0, "all methods": {"on_each_member's_sign": {"agree": 5, "disagree": 0}, "on_each_pair's_order": {"agree": 8, "disagree": 0, "too_close_to_tell": 2}}, "PBE0-D3(BJ) against ωB97M-V": {"on_each_member's_sign": {"agree": 5, "disagree": 0}, "on_each_pair's_order": {"agree": 10, "disagree": 0}, "mean_difference": -8.12, "mean_absolute_difference_as_percent_of_the_mean_size": 17.9, "mean_absolute_difference_in_changes_between_members_as_percent_of_their_mean_size": 32.8}, "r²SCAN-D4 against ωB97M-V": {"on_each_member's_sign": {"agree": 5, "disagree": 0}, "on_each_pair's_order": {"agree": 10, "disagree": 0}, "mean_difference": -13.2, "mean_absolute_difference_as_percent_of_the_mean_size": 29.0, "mean_absolute_difference_in_changes_between_members_as_percent_of_their_mean_size": 43.2}, "ωB97M(2) against ωB97M-V": {"on_each_member's_sign": {"agree": 5, "disagree": 0}, "on_each_pair's_order": {"agree": 8, "disagree": 0, "too_close_to_tell": 2}, "mean_difference": -2.12, "mean_absolute_difference_as_percent_of_the_mean_size": 6.2, "mean_absolute_difference_in_changes_between_members_as_percent_of_their_mean_size": 9.0}}}]}